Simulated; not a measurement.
{"fragment": "H2", "formula": "H2", "face": "MnP-type RhSi(011)", "about": "Part of a network of reactions for the thermal atomic layer deposition of RhSi on itself. The slab was cut from the crystal at rev-vdW-DF2's lattice (a = 5.570, b = 3.107, c = 6.393 Å), and is 7.0 Å thick, with its lowest 50% of atoms held and Si outermost. In rev-vdW-DF2 it had the lowest surface energy of 38 endings of 9 low-index faces that aren't polar, each in its smallest cell, at chemical potentials midway between those of the film's equilibria with its two neighbouring solids. In rev-vdW-DF2's tests of this slab with Cl, CO and an adatom, a finer k-mesh than the energies' moved an energy of adsorption by up to 0.02 eV (1.2%), and more held layers by 0.05 eV (3.8%), where the percentages are of those energies' mean size. The film is taken to be this form of the crystal, though it may grow in another, or be amorphous.", "method": "Plane-wave PAW DFT. rev-vdW-DF2 made the structures and vibrations, from starts that learned potentials proposed, and r²SCAN+rVV10, optB88-vdW and RPBE are single points on those structures. optB88-vdW is close kin to rev-vdW-DF2, so their agreement shows little, and RPBE has no dispersion, so it binds large fragments too weakly. A star marks what is adsorbed. Each fragment is alone in its cell on a clean face, where a film that grows is crowded and rough. Energies are electronic, with no zero-point energy unless they say so. The slab is Rh48Si48, with its lowest 48 atoms held, in a cell of 1.58 nm² by 22.5 Å, with a dipole correction. Its k-mesh is 2×2 shifted for structures and 2×2 shifted for energies, which are extrapolated from a Gaussian smearing of 0.2 eV. Each energy had a search for lower electronic states. rev-vdW-DF2's also tested for a magnet, and the other methods have spin only where it found one. Free molecules and solids were relaxed in rev-vdW-DF2 too, in cells and meshes of their own, and each method has one cutoff for them and the slab. Atoms count as bonded within 1.22 times the sum of their covalent radii plus 0.1 Å, and hollows of different stacking aren't told apart. Wavenumbers are with the slab held still, so by the reduced mass the stretch of a bond to one of its atoms is too low, by up to about half where that atom is much the lighter.", "search": "The learned potential PET-MAD relaxed 40 starts, which were made by bringing the free molecule down onto the face, so a form that lies behind a barrier isn't among them. It then tried 16 changes to the lowest. Another learned potential relaxed 48 more starts. DFT relaxed 5 of the proposed structures.", "known_errors": ["Against 9 binding energies of H, O and small molecules on Ru, Rh and Ir, derived from measurements, the mean absolute error was 0.33 eV (29% of the mean size) in rev-vdW-DF2, 0.49 (43%) in r²SCAN+rVV10, 0.33 (29%) in optB88-vdW and 0.29 (25%) in RPBE. In rev-vdW-DF2, all of them were too strong. RPBE's error is mostly that of NH₃ and two alkanes, which it binds too weakly or not at all. In rev-vdW-DF2, 7 differences between them of over 0.2 eV (0.61 on average) were 25% off, and 100% had the right sign. So rev-vdW-DF2 missed our pass mark (0.2 eV and 25%, with differences under 50% off and 85% right in sign). Trends between faces are barely tested. No measured case had a halogen, a precursor or a large ligand, or was on Mo or a compound.", "A random 75 early fragments were searched again, about three times as hard and from another seed. In rev-vdW-DF2 that found a state over 0.1 eV lower (3% of a mean formation energy) in 6 of them, by at most 0.8 eV. The larger ones among them had had about 50 to 65 starts on PET-MAD, where later ones have 112."], "adsorption_energy_eV": {"reaction": "H2(g) → H2*", "rev-vdW-DF2": -0.05, "r²SCAN+rVV10": -0.05, "optB88-vdW": -0.07, "RPBE": 0.01, "range": "0.08 eV, of values near zero (0.02 eV without RPBE)", "signs": "too near zero to tell"}, "desorption": {"about": "Whole, by detailed balance with an ideal gas, assuming that every collision sticks with no barrier, on 15 sites a nm². It may react sooner. The adsorbate's atoms vibrate harmonically on a rigid slab, with imaginary modes and those under 50 cm⁻¹ raised to that, which understates the entropy of what is loosely bound.", "°C": [200, 300, 400], "rev-vdW-DF2_zero_point_change_on_adsorbing_eV": 0.04, "free_energy_of_adsorption_at_10_Pa_eV": {"rev-vdW-DF2": [0.66, 0.79, 0.93], "r²SCAN+rVV10": [0.66, 0.79, 0.93], "optB88-vdW": [0.64, 0.77, 0.91]}, "log10_rate_constant_per_s": {"rev-vdW-DF2": [11.7, 11.7, 11.6], "r²SCAN+rVV10": [11.7, 11.7, 11.6], "optB88-vdW": [11.6, 11.5, 11.5], "range": [0.1, 0.2, 0.1]}, "unbound_at_this_structure_or_too_weakly_bound_for_a_rate_in": ["RPBE"]}, "in_rev-vdW-DF2": {"bonded": "no bond to the slab", "bonds_to_the_slab_Å": "none, and the nearest contact is 3.63 Å", "own_bonds_Å": {"H1–H2": 0.75}, "bader_charge_e": -0.01, "bader_charges_e": {"H1": -0.01, "H2": -0.01}, "work_function_eV": {"clean": 4.84, "with_it": 4.84}, "largest_move_of_a_slab_atom_Å": 0.0, "wavenumbers_cm-1": "35 66 129 179 196 4259", "structure_Å": "H1 0.00 0.00 2.53; H2 -0.04 0.20 3.26"}, "run_times": ["a search for a fragment's poses with the learned potential PET-MAD (98 atoms): 205 s on 16 vCPUs (AMD EPYC).", "relaxations with a learned potential, and not DFT (98 atoms): 8 s on one shared H100.", "rev-vdW-DF2 relaxation of a slab, 6 runs (96 to 98 atoms): 34 to 319 s each on 16 vCPUs (AMD EPYC).", "rev-vdW-DF2 single point on a slab, with a search for lower electronic states, 3 runs (96 to 98 atoms): 20 to 224 s each on 16 vCPUs (AMD EPYC).", "r²SCAN+rVV10 single point on a slab, with a search for lower electronic states, 2 runs (96 to 98 atoms): 98 to 99 s each on 16 vCPUs (AMD EPYC).", "optB88-vdW single point on a slab, with a search for lower electronic states, 2 runs (96 to 98 atoms): 26 to 34 s each on 16 vCPUs (AMD EPYC).", "RPBE single point on a slab, with a search for lower electronic states, 2 runs (96 to 98 atoms): 19 to 23 s each on 16 vCPUs (AMD EPYC).", "rev-vdW-DF2 force constants of an adsorbate by finite differences in the DFT code (98 atoms): 194 s on 16 vCPUs (AMD EPYC)."]}